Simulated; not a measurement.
{"title": "the first reaction of Cl₂ near the Si–Si back bond of (*Si)₃SiH, on Si(111), with one H on each top Si atom", "sort": "an etchant's first reaction at a bond", "process": "chemical etching, by neutral molecules or atoms in a vacuum, with no ions, light or solvent", "equation": "the surface + Cl₂(g) → Cl (on its neighbour H64) + Cl (on the site's own Si46), with the surface's Si46–H64 parted, which frees HCl", "notation": "A star marks an atom that is bound to the rest of the solid, a dot a dangling bond, and (g) one molecule or atom in the gas.", "surface": "Si(111), with one H on each top Si atom.", "molecules": ["Cl₂, chlorine"], "method": {"slab": "The slab was cut from the bulk crystal, with 3 bilayers and an H-capped back. The lowest bilayer and its H are held. For this record DFT relaxed all but the 27 held atoms of the slab's 72 (Si₅₄H₁₈), in a periodic cell of 11.53 by 11.53 Å at 120° (1.15 nm²) that is 27.5 Å high.", "dft": "Plane-wave PAW DFT, with a cutoff of 510 eV (around which the plane waves fade out), a 2×2 mesh of k-points shifted from Γ by 0.5 and 0.5 of a step, Gaussian smearing of 0.01 eV and a dipole correction. Each gas is one molecule in a box, at the same cutoff. Structures were converged on r²SCAN+rVV10's own forces, to 0.03 eV/Å unless a doubt says otherwise, by our optimiser, in which a learned potential only chooses the next point. Each energy is then a single point with a search for lower electronic states, magnetic ones included. The values in HSE06-D3(BJ), rev-vdW-DF2 and RPBE are such single points on r²SCAN+rVV10's structures, and not those methods' own minima or saddles. RPBE has no dispersion term, so can put a state that dispersion binds, as it does a large adsorbed molecule, far too high.", "search": "Paths were searched with the potential PET-MAD (PET-MAD-S 1.6, learned from r²SCAN without spin), with D3(BJ) added. From 7 choices of reacting atoms it relaxed 108 poses with the bonds half made, tried to climb from 18 of them to saddles, and drove the bonds from 10 other starts, and found 17 paths, repeats included. The choices were of these sorts: end on; side on. 7 of the lowest paths were then tried in DFT. Each saddle has a negative curvature in DFT, and was followed down on both sides. A lower path, or another reaction altogether, may exist. Any barrier between the gas and the path's start wasn't searched for in DFT. Beside those counts, a second search from 36 new starts, with another learned potential, offered DFT two further paths. Paths that begin after some other reaction were refused. ", "clusters": "A value “on a cluster” is the slab's in HSE06-D3(BJ), plus the named method's less HSE06-D3(BJ)'s on H10Cl2Si4, which is cut from each structure around the reacting atoms, with H on its 9 cut bonds. A gas is its own cluster. Those runs are the DFT code's, all-electron and scalar-relativistic, with the functionals in x2c-TZVPPall with added diffuse functions, and with no counterpoise correction. CCSD(T) is on restricted Hartree–Fock orbitals, with a frozen core and frozen natural orbitals, in x2c-TZVPPall, and MP2 adds the step to x2c-QZVPPall with diffuse functions, without extrapolating. Whatever the cluster leaves out, such as most of a molecule's binding by dispersion, stays the hybrid's. As a test of the cut, the change from r²SCAN+rVV10 to HSE06-D3(BJ) in the barrier differs by 0.03 eV between cluster and slab, or 8% of that value.", "zero_point_terms": "They are harmonic, from the vibrations of 11 atoms at and around the reacting bonds, with all the others held.", "warnings": "The optimiser's points go through the program's interface for dynamics, which can warn of a trajectory's energy whenever the search jumps to an unrelated structure. A real change of electronic state at a given structure shows against its single point, and is then listed as a doubt."}, "known_errors": ["Where 17 saddles from the same search were set against experiments, mostly for small molecules on silicon and metals, r²SCAN+rVV10's energy from the gas was off by 0.38 eV on average (70% of their mean size), and too low in 16. Against seven measured activation energies of eliminations from silanes, halodisilanes and germanes in the gas, r²SCAN+rVV10 with zero-point terms was off by 0.18 eV on average (8%), and missed our mark on the changes between like reactions (0.28 eV off, or about 100% of their mean size). On those molecules ωB97M-V (7%) and CCSD(T) (5%) met our marks. The highest step of one atom's removal didn't predict the measured activation energies of eight whole etches of Si and SiO₂, and missed our mark. Three of those, all by halogens or their atoms, had a stage for which no path to a stable product was found, and the other five were off by 0.8 eV on average (about 80%).", "In a random 44 steps with a whole barrier, a harder search from another seed moved that by a mean 0.04 eV (3%), and lowered no highest saddle by over 0.05 eV, but in two it found only a barrier 0.3 or 0.5 eV (5 or 48%) higher. Of eight with a partial or stray path, it lowered one by 1.05 eV (75% of those barriers' mean). Of 11 with no barrier, it gave a saddle in one. ", "Energies are electronic ones, extrapolated to no smearing, with no zero-point, thermal or entropy terms and no spin–orbit coupling. They hold for this slab and coverage, and the slab's size wasn't varied for this case.", "Only this bond was searched, so the etchant may react more easily at another. "], "reacting_bonds": {"mechanism_searched": "A search for the cleavage of just this bond found no path from the whole etchant and surface. So this one asked only for one Cl–Cl bond's parting beside it, and the equation tells what followed.", "bonds_to_break": ["Cl73–Cl74"], "other_pairs_that_may_bond_or_part": ["Si46–H64", "Si46–Cl73", "Si46–Cl74", "H64–Cl73"]}, "outcome": "One saddle was found on the path. ", "values": [{"quantity": "barrier", "definition": "The energy of the saddle less that of the path's start.", "eV": {"r²SCAN+rVV10": 0.38, "CCSD(T) on a cluster": 0.76, "HSE06-D3(BJ)": 0.51, "rev-vdW-DF2": 0.35, "RPBE": 0.45, "ωB97M-V on a cluster": 0.78}, "agreement": "The slab's 3 methods with dispersion span 0.16 eV, or 42% of r²SCAN+rVV10's value.", "zero_point_term_to_add_eV": {"r²SCAN+rVV10": -0.05}}, {"quantity": "saddle's energy from the gas", "definition": "The energy of the saddle less that of the reactants apart. It's negative where the saddle lies below the gas's level.", "eV": {"r²SCAN+rVV10": 0.15, "CCSD(T) on a cluster": 0.61, "HSE06-D3(BJ)": 0.26, "rev-vdW-DF2": 0.1, "RPBE": 0.59, "ωB97M-V on a cluster": 0.63}, "agreement": "The slab's 3 methods with dispersion agree on the sign, and span 0.16 eV, or 107% of r²SCAN+rVV10's value. RPBE, without dispersion, has the same sign as r²SCAN+rVV10.", "zero_point_term_to_add_eV": {"r²SCAN+rVV10": -0.04}}, {"quantity": "reverse barrier", "definition": "The energy of the saddle less that of the path's end.", "eV": {"r²SCAN+rVV10": 3.06, "CCSD(T) on a cluster": 3.58, "HSE06-D3(BJ)": 3.23, "rev-vdW-DF2": 2.83, "RPBE": 2.98, "ωB97M-V on a cluster": 3.6}, "agreement": "The slab's 3 methods with dispersion span 0.40 eV, or 13% of r²SCAN+rVV10's value.", "zero_point_term_to_add_eV": {"r²SCAN+rVV10": -0.05}}, {"quantity": "largest rise", "definition": "Each method's own largest rise from one state to a later one, between the reactants and the products, among the states that it calculated. In r²SCAN+rVV10 it's from the path's start to the saddle.", "eV": {"r²SCAN+rVV10": 0.38, "CCSD(T) on a cluster": 0.76, "HSE06-D3(BJ)": 0.51, "rev-vdW-DF2": 0.35, "RPBE": 0.59, "ωB97M-V on a cluster": 0.78}, "agreement": "The slab's 3 methods with dispersion span 0.16 eV, or 42% of r²SCAN+rVV10's value.", "zero_point_term_to_add_eV": {"r²SCAN+rVV10": -0.05}}, {"quantity": "adsorption energy", "definition": "The energy of the path's start less that of the reactants apart. It's negative where the gas binds, before it reacts. Only places near the reacting sites were searched.", "eV": {"r²SCAN+rVV10": -0.23, "CCSD(T) on a cluster": -0.15, "HSE06-D3(BJ)": -0.24, "rev-vdW-DF2": -0.25, "RPBE": 0.15, "ωB97M-V on a cluster": -0.14}, "agreement": "The slab's 3 methods with dispersion agree on the sign, and span 0.02 eV, or 9% of r²SCAN+rVV10's value. RPBE, without dispersion, has the opposite sign to r²SCAN+rVV10.", "zero_point_term_to_add_eV": {"r²SCAN+rVV10": 0.01}}, {"quantity": "reaction energy", "definition": "The energy of the path's end less that of the reactants apart. It's negative where the step releases energy. The product is the minimum in which this path ends, and may not be the lowest.", "eV": {"r²SCAN+rVV10": -2.91, "CCSD(T) on a cluster": -2.97, "HSE06-D3(BJ)": -2.96, "rev-vdW-DF2": -2.73, "RPBE": -2.39, "ωB97M-V on a cluster": -2.97}, "agreement": "The slab's 3 methods with dispersion agree on the sign, and span 0.23 eV, or 8% of r²SCAN+rVV10's value. RPBE, without dispersion, has the same sign as r²SCAN+rVV10.", "zero_point_term_to_add_eV": {"r²SCAN+rVV10": 0.01}}], "rate_constants": {"about": "log₁₀ of rates in s⁻¹ over one saddle at one site, by harmonic transition-state theory. Each takes its method's energies, and r²SCAN+rVV10's quantum vibrations of the atoms that the zero-point terms cover, with those under 50 cm⁻¹ raised to that. The spread is that of the methods with dispersion. It isn't the whole error, since tunnelling, other paths, anharmonic motion and the other atoms' entropy are left out. None is given where a barrier is too low for the theory, or from a molecule that the method binds by under 3kT. They haven't been checked against measurements, and aren't rates of growth or etching.", "tables": [{"of": "From the gas over the saddle. It's for a free site and an ideal gas at 1 Torr, and holds while adsorbed molecules mostly desorb again. None is given where they would mostly fill the site.", "rates": [{"celsius": 25, "log10_per_second": {"r²SCAN+rVV10": 0.4, "CCSD(T) on a cluster": -7.3, "HSE06-D3(BJ)": -1.5, "rev-vdW-DF2": 1.3, "RPBE": -7.1, "ωB97M-V on a cluster": -7.8}, "spread_in_decades": 9.1}, {"celsius": 250, "log10_per_second": {"r²SCAN+rVV10": 1.6, "CCSD(T) on a cluster": -2.8, "HSE06-D3(BJ)": 0.5, "rev-vdW-DF2": 2.0, "RPBE": -2.7, "ωB97M-V on a cluster": -3.1}, "spread_in_decades": 5.1}, {"celsius": 600, "log10_per_second": {"r²SCAN+rVV10": 2.3, "CCSD(T) on a cluster": -0.3, "HSE06-D3(BJ)": 1.7, "rev-vdW-DF2": 2.6, "RPBE": -0.2, "ωB97M-V on a cluster": -0.5}, "spread_in_decades": 3.1}]}, {"of": "From the path's start over the saddle. The molecule can desorb instead, so this doesn't rank gases by how readily they react.", "rates": [{"celsius": 25, "log10_per_second": {"r²SCAN+rVV10": 6.8, "CCSD(T) on a cluster": 0.4, "HSE06-D3(BJ)": 4.6, "rev-vdW-DF2": 7.3, "RPBE": null, "ωB97M-V on a cluster": 0.1}, "spread_in_decades": 7.2}, {"celsius": 250, "log10_per_second": {"r²SCAN+rVV10": 9.3, "CCSD(T) on a cluster": 5.7, "HSE06-D3(BJ)": 8.1, "rev-vdW-DF2": 9.6, "RPBE": null, "ωB97M-V on a cluster": 5.5}, "spread_in_decades": 4.1}, {"celsius": 600, "log10_per_second": {"r²SCAN+rVV10": 10.7, "CCSD(T) on a cluster": null, "HSE06-D3(BJ)": 10.0, "rev-vdW-DF2": 10.9, "RPBE": null, "ωB97M-V on a cluster": null}}]}, {"of": "Backwards from the path's end over the saddle.", "rates": [{"celsius": 25, "log10_per_second": {"r²SCAN+rVV10": -39.1, "CCSD(T) on a cluster": -47.8, "HSE06-D3(BJ)": -41.9, "rev-vdW-DF2": -35.2, "RPBE": -37.8, "ωB97M-V on a cluster": -48.3}, "spread_in_decades": 13.1}, {"celsius": 250, "log10_per_second": {"r²SCAN+rVV10": -17.3, "CCSD(T) on a cluster": -22.3, "HSE06-D3(BJ)": -18.9, "rev-vdW-DF2": -15.1, "RPBE": -16.5, "ωB97M-V on a cluster": -22.5}, "spread_in_decades": 7.4}, {"celsius": 600, "log10_per_second": {"r²SCAN+rVV10": -5.7, "CCSD(T) on a cluster": -8.7, "HSE06-D3(BJ)": -6.7, "rev-vdW-DF2": -4.4, "RPBE": -5.3, "ωB97M-V on a cluster": -8.9}, "spread_in_decades": 4.5}]}]}, "states": {"about": "All of these are r²SCAN+rVV10's, unless a key names another method. An atom's number is its place in the cell, and a bonded neighbour is any atom within about 1.3 times the sum of the covalent radii, which at a saddle can be a mere contact. Energies count from the surface before the step, with any arriving gas far away. An imaginary wavenumber is from DFT's curvature along a direction that the optimiser's model gave, so its size is a lower limit. Stiff vibrations are the harmonic ones above 1300 cm⁻¹, of the atoms around the reacting bonds alone. Bader's charges are left out where their basins were doubtful, and on a slab with covalent bonds between like atoms, where their signs can mislead. Löwdin's are on another scale, and are too positive by the electrons that their orbitals miss, as their mean shows. A slab's gap and edges are those of the whole thin slab at its k-points, surface states and underside included, so they aren't the material's own. Those points omit Γ, so they can overstate even the slab's gap, and serve only to compare states. Where a molecule has no bound empty level, its LUMO is a state of its box. The dipole is the whole cell's, and is positive where its positive end is on top.", "in_order": [{"state": "the surface before the step", "is": "a minimum", "lengths_Å": {"Si46–H64": 1.49}, "stiff_vibrations_per_cm": [2146, 2150], "bonded_neighbours_Å": {"Si46": "H64 1.49, Si45 2.34, Si37 2.35, Si43 2.35", "H64": "Si46 1.49"}, "loewdin_charges_e": {"Si46": 0.15, "H64": -0.05, "mean of all atoms": 0.04}, "gap_eV": {"r²SCAN+rVV10": 1.42, "HSE06-D3(BJ)": 1.85}, "band_edges_from_the_vacuum_eV": {"r²SCAN+rVV10": {"highest_filled": -5.04, "lowest_empty": -3.62}, "HSE06-D3(BJ)": {"highest_filled": -5.27, "lowest_empty": -3.42}}, "dipole_e_Å": 0.0}, {"state": "the arriving gas", "is": "a molecule of Cl₂", "lengths_Å": {"Cl73–Cl74": 1.99}, "bonded_neighbours_Å": {"Cl73": "Cl74 1.99", "Cl74": "Cl73 1.99"}, "loewdin_charges_e": {"Cl73": 0.05, "Cl74": 0.05, "mean of all atoms": 0.05}, "homo_lumo_gap_eV": {"r²SCAN+rVV10": 3.47, "HSE06-D3(BJ)": 4.75}}, {"state": "the path's start", "is": "a minimum", "energy_eV": -0.23, "lengths_Å": {"Cl73–Cl74": 2.04, "Si46–H64": 1.52, "Si46–Cl73": 3.22, "Si46–Cl74": 5.16, "H64–Cl73": 2.13}, "stiff_vibrations_per_cm": [1987, 2149], "bonded_neighbours_Å": {"Si46": "H64 1.52, Si45 2.34, Si37 2.35, Si43 2.35", "H64": "Si46 1.52", "Cl73": "Cl74 2.04", "Cl74": "Cl73 2.04"}, "loewdin_charges_e": {"Si46": 0.18, "H64": -0.05, "Cl73": 0.04, "Cl74": -0.02, "mean of all atoms": 0.04}, "gap_eV": {"r²SCAN+rVV10": 1.13, "HSE06-D3(BJ)": 1.79}, "dipole_e_Å": -0.15}, {"state": "the saddle", "is": "a saddle", "energy_eV": 0.15, "lengths_Å": {"Cl73–Cl74": 2.47, "Si46–H64": 1.91, "Si46–Cl73": 2.41, "Si46–Cl74": 4.51, "H64–Cl73": 1.45}, "imaginary_wavenumber_per_cm": 206, "stiff_vibrations_per_cm": [1706, 2161], "bonded_neighbours_Å": {"Si46": "Si43 2.34, Si37 2.34, Si45 2.35, Cl73 2.41", "H64": "Cl73 1.45", "Cl73": "H64 1.45, Si46 2.41, Cl74 2.47", "Cl74": "Cl73 2.47"}, "loewdin_charges_e": {"Si46": 0.3, "H64": 0.12, "Cl73": 0.1, "Cl74": -0.5, "mean of all atoms": 0.04}, "gap_eV": {"r²SCAN+rVV10": 1.39, "HSE06-D3(BJ)": 1.82}, "dipole_e_Å": -0.8}, {"state": "the path's end", "is": "a minimum", "energy_eV": -2.91, "lengths_Å": {"Cl73–Cl74": 4.75, "Si46–H64": 5.98, "Si46–Cl73": 5.8, "Si46–Cl74": 2.09, "H64–Cl73": 1.29}, "stiff_vibrations_per_cm": [2155, 2835], "bonded_neighbours_Å": {"Si46": "Cl74 2.09, Si45 2.34, Si37 2.35, Si43 2.35", "H64": "Cl73 1.29", "Cl73": "H64 1.29", "Cl74": "Si46 2.09"}, "loewdin_charges_e": {"Si46": 0.38, "H64": 0.25, "Cl73": -0.19, "Cl74": -0.24, "mean of all atoms": 0.04}, "gap_eV": {"r²SCAN+rVV10": 1.42, "HSE06-D3(BJ)": 1.84}, "dipole_e_Å": -0.3}]}, "structures": {"about": "Positions in Å of the reacting groups and the atoms that hold them, with the vacuum along +z. The minima and saddles are r²SCAN+rVV10's. The slab is periodic in its plane, so two bonded atoms may be printed a cell apart.", "the path's start": "Si37 5.77 5.55 13.79; Si43 1.92 5.55 13.78; Si45 3.84 2.19 13.74; Si46 3.84 4.42 14.49; H64 3.84 4.29 16.00; Cl73 3.85 5.98 17.31; Cl74 3.86 7.58 18.57", "the saddle": "Si37 5.81 5.57 13.75; Si43 1.88 5.57 13.75; Si45 3.84 2.19 13.77; Si46 3.84 4.47 14.38; H64 3.84 3.73 16.14; Cl73 3.84 5.07 16.71; Cl74 3.84 7.17 17.99", "the path's end": "Si37 5.77 5.55 13.76; Si43 1.92 5.55 13.76; Si45 3.85 2.21 13.77; Si46 3.85 4.43 14.50; H64 3.84 -0.88 17.23; Cl73 3.85 -0.03 18.19; Cl74 3.85 4.43 16.58"}, "run_times": ["search for the step's paths with the learned potential PET-MAD and D3(BJ), 2 runs (74 atoms): 820 to 2,950 s each on 16 vCPUs (AMD EPYC, Intel Xeon).", "starts for a second search with the learned potential PET-MAD and D3(BJ), 2 runs (74 atoms): 105 to 175 s each on 8 vCPUs (AMD EPYC, Intel Xeon).", "searches for saddles and their ends with a learned potential, and not DFT, 2 runs (74 atoms): 21 to 117 s each on one shared H100.", "r²SCAN+rVV10 relaxation, with the learned potential PET-MAD choosing the steps, 10 runs (72 to 74 atoms): 28 to 86 s each on 16 vCPUs (AMD EPYC, Intel Xeon).", "r²SCAN+rVV10 single point, with a search for lower electronic states, 16 runs (72 to 74 atoms): 38 to 75 s each on 16 vCPUs (AMD EPYC, Intel Xeon).", "r²SCAN+rVV10 relaxation of a molecule in the DFT code, with the learned potential PET-MAD choosing the steps (2 atoms): 10 s on 8 vCPUs (AMD EPYC).", "r²SCAN+rVV10 single point of a molecule in the DFT code, with a search for lower electronic states (2 atoms): 13 s on 8 vCPUs (AMD EPYC).", "r²SCAN+rVV10 search for saddles and their ends in the DFT code, with the learned potential PET-MAD choosing the steps, 2 runs (74 atoms): 860 to 874 s each on 16 vCPUs (AMD EPYC).", "search for the lowest product with the learned potential PET-MAD and D3(BJ) (74 atoms): 153 s on 16 vCPUs (AMD EPYC).", "rev-vdW-DF2 single point of a molecule in the DFT code, with a search for lower electronic states (2 atoms): 9 s on 8 vCPUs (AMD EPYC).", "RPBE single point of a molecule in the DFT code, with a search for lower electronic states (2 atoms): 5 s on 8 vCPUs (AMD EPYC).", "HSE06-D3(BJ) single point of a molecule in the DFT code, with a search for lower electronic states (2 atoms): 9 s on 8 vCPUs (AMD EPYC).", "ωB97M-V single point of a molecule in the DFT code, with a search for lower electronic states (2 atoms): 19 s on 8 vCPUs (AMD EPYC).", "rev-vdW-DF2 single point, with a search for lower electronic states, 4 runs (72 to 74 atoms): 28 to 72 s each on 16 vCPUs (AMD EPYC, Intel Xeon).", "RPBE single point, with a search for lower electronic states, 4 runs (72 to 74 atoms): 24 to 59 s each on 16 vCPUs (AMD EPYC).", "HSE06-D3(BJ) single point, with a search for lower electronic states, 3 runs (72 to 74 atoms): 14 to 17 s each on one H200.", "ωB97M-V single point, with a search for lower electronic states, 2 runs (72 to 74 atoms): 33 to 37 s each on one H200.", "r²SCAN+rVV10 force constants by finite differences in the DFT code, 10 runs (72 to 74 atoms): 412 to 897 s each on 16 vCPUs (AMD EPYC, AMD EPYC 9755, Intel Xeon 6975P-C).", "r²SCAN+rVV10 force constants by finite differences in the DFT code (2 atoms): 23 s on 8 vCPUs (AMD EPYC).", "single points on a second search's paths with the learned potential PET-MAD and D3(BJ) (74 atoms): 29 s on 4 vCPUs (AMD EPYC).", "rev-vdW-DF2 single points on 3 structures in the DFT code, with a search for lower electronic states, 2 runs (74 atoms): 121 to 212 s each on 16 vCPUs (AMD EPYC, Intel Xeon).", "RPBE single points on 3 structures in the DFT code, with a search for lower electronic states, 2 runs (74 atoms): 83 to 101 s each on 16 vCPUs (AMD EPYC).", "HSE06-D3(BJ) single points on 3 structures in the DFT code, with a search for lower electronic states (74 atoms): 44 s on one H200.", "search for open lines to the bond with the learned potential PET-MAD and D3(BJ) (74 atoms): 516 s on 16 vCPUs (AMD EPYC).", "search for an intact product with the learned potential PET-MAD and D3(BJ) (74 atoms): 281 s on 16 vCPUs (AMD EPYC).", "HSE06-D3(BJ) single point, with a search for lower electronic states (74 atoms): 190 s on 16 vCPUs (AMD EPYC).", "ωB97M-V single point, with a search for lower electronic states (74 atoms): 884 s on 16 vCPUs (Intel Xeon).", "r²SCAN+rVV10 search for a direct attack in the DFT code, with the learned potential PET-MAD choosing the steps (74 atoms): 262 s on 16 vCPUs (AMD EPYC).", "HSE06-D3(BJ) single points on 3 structures in the DFT code, with a search for lower electronic states (74 atoms): 77 s on one H100.", "single points of a molecule or a capped cluster in HSE06-D3(BJ), ωB97M-V, r²SCAN+rVV10, in a triple-zeta basis, in the DFT code, 5 runs (2 to 16 atoms): 3 to 13 s each on 8 vCPUs (AMD EPYC).", "CCSD(T) of a molecule or a capped cluster in a triple-zeta basis, with MP2 in a quadruple-zeta one, in the DFT code, 2 runs (2 to 14 atoms): 4 to 63 s each on 8 vCPUs (AMD EPYC).", "CCSD(T) of a molecule or a capped cluster in a triple-zeta basis, with MP2 in a quadruple-zeta one, in the DFT code, 3 runs (16 atoms): 34 to 112 s each on 16 vCPUs (AMD EPYC, Intel Xeon)."]}